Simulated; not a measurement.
{"material": "amorphous Ge₀.₈Sc₀.₂O₁.₉ on GaN", "family": "amorphous insulators on GaN and silicon carbide", "design": {"channel": "GaN", "host": "Ge", "guest": "Sc", "share": 0.2, "nitrogen": 0}, "what": "one periodic stack of amorphous Ge₀.₈Sc₀.₂O₁.₉ and GaN(0001), with two interfaces", "formula": "Ga120Sc8Ge32H18N120O85", "method": "Quenched from the melt with the learned potential PET-MAD, and partly relaxed in r²SCAN with the channel's inner planes held. The barriers use this stack's line-up, HSE06 edges for the channel, and dielectric-dependent PBE0 edges for the vibrating glass. The channel is two mirrored halves, whose backs are capped with hydrogen and face each other across a gap.", "check_against_measurements": {"summary": "Barriers for holes were compared with 18 photoemission values from three groups, mostly of simple oxides on GaN. A change of insulator within one group's values was 0.63 eV off, against 1.03 eV for predicting no change, but among the metal oxides alone it was hardly better than predicting no change. Barriers for electrons failed the same check (1.6 eV off, no better than no change), and oxynitrides, the interface's own dipole and the other properties are unchecked.", "properties": {"barrier for holes": {"bar": "missed, with an error in a change of 0.63 eV, where 0.5 was allowed and predicting no change gives 1.03", "least_change_taken_as_resolved": "0.65 eV"}}, "failed": {"barrier for electrons": "an error in a change of 1.63 eV, against a bar of 0.50 and 1.60 for predicting no change"}}, "known_limit": "Against 12 measured cases on GaN and SiC, ten of this method's conduction edges were within about 0.8 eV, as often high as low. MgO's was about 3 eV too low, and that of an oxide of Al and Ti 1.5 eV too high. So a change in the barrier for electrons between insulators was no better than predicting none.", "caveats": ["By our own rule, a cell is partly crystallised if its cations' strongest Bragg peak is over half a perfect crystal's. Glassy ones have 0.15 to 0.4 of it, and some lie between.", "The hybrid's gaps of these glasses can miss those of real films by about 2 eV either way. Silica's is 9.9 eV against a measured 8.9 (Afanas'ev and Stesmans, 2000), and MgO's barriers on GaN are 2.3 eV for holes and 0.1 for electrons, against a measured 1.2 and 2.8 (Supardan and colleagues, 2019)."], "quench_ps": 13.8, "partly_crystallised": false, "strongest_bragg_peak_of_the_cations": 0.184, "barriers_ev": {"electrons": 1.048, "holes": 2.08}, "r2scan_gap_at_one_k_point_ev": 1.829, "largest_force_left_ev_angstrom": 0.394, "structure_from_learned_potential": {"lattice_angstrom": [[9.567, 5.524, 0.0], [-9.567, 5.524, 0.0], [0.0, 0.0, 45.736]], "sites_fractional": [["Ga", 0.998, 0.4956, 0.6122], ["Ga", 0.1609, 0.8256, 0.6155], ["Ga", 0.9988, 0.0051, 0.611], ["Ga", 0.1662, 0.336, 0.6117], ["Ga", 0.3292, 0.6614, 0.6139], ["Ga", 0.3269, 0.1657, 0.613], ["Ga", 0.5024, 0.4937, 0.6123], ["Ga", 0.6739, 0.8315, 0.614], ["Ga", 0.4953, 0.9912, 0.6124], ["Ga", 0.6658, 0.3266, 0.6133], ["Ga", 0.8369, 0.664, 0.6129], ["Ga", 0.8277, 0.1613, 0.6117], ["N", 0.166, 0.6636, 0.5988], ["N", 0.327, 0.996, 0.601], ["N", 0.1646, 0.1688, 0.5979], ["N", 0.3369, 0.4995, 0.5996], ["N", 0.5014, 0.8249, 0.6002], ["N", 0.4987, 0.3259, 0.5991], ["N", 0.6682, 0.6627, 0.5997], ["N", 0.8301, 0.9973, 0.5979], ["N", 0.6602, 0.1593, 0.5983], ["N", 0.8307, 0.4948, 0.5988], ["N", 0.9998, 0.8361, 0.6], ["N", 0.9962, 0.3283, 0.5988], ["Ga", 0.1669, 0.6668, 0.5567], ["Ga", 0.3319, 0.9993, 0.5575], ["Ga", 0.1667, 0.1671, 0.5559], ["Ga", 0.3342, 0.5006, 0.5567], ["Ga", 0.5005, 0.8318, 0.5571], ["Ga", 0.5002, 0.3321, 0.5566], ["Ga", 0.6672, 0.6665, 0.5569], ["Ga", 0.8325, 0.9994, 0.5559], ["Ga", 0.6656, 0.1659, 0.5563], ["Ga", 0.8328, 0.4991, 0.5565], ["Ga", 0.0005, 0.8336, 0.557], ["Ga", 0.9993, 0.3326, 0.5563], ["N", 0.0, 0.5, 0.5427], ["N", 0.1667, 0.8333, 0.5427], ["N", 0.0, 0.0, 0.5427], ["N", 0.1667, 0.3333, 0.5427], ["N", 0.3333, 0.6667, 0.5427], ["N", 0.3333, 0.1667, 0.5427], ["N", 0.5, 0.5, 0.5427], ["N", 0.6667, 0.8333, 0.5427], ["N", 0.5, 0.0, 0.5427], ["N", 0.6667, 0.3333, 0.5427], ["N", 0.8333, 0.6667, 0.5427], ["N", 0.8333, 0.1667, 0.5427], ["Ga", 0.0, 0.5, 0.4999], ["Ga", 0.1667, 0.8333, 0.4999], ["Ga", 0.0, 0.0, 0.4999], ["Ga", 0.1667, 0.3333, 0.4999], ["Ga", 0.3333, 0.6667, 0.4999], ["Ga", 0.3333, 0.1667, 0.4999], ["Ga", 0.5, 0.5, 0.4999], ["Ga", 0.6667, 0.8333, 0.4999], ["Ga", 0.5, 0.0, 0.4999], ["Ga", 0.6667, 0.3333, 0.4999], ["Ga", 0.8333, 0.6667, 0.4999], ["Ga", 0.8333, 0.1667, 0.4999], ["N", 0.1667, 0.6667, 0.4859], ["N", 0.3333, 1.0, 0.4859], ["N", 0.1667, 0.1667, 0.4859], ["N", 0.3333, 0.5, 0.4859], ["N", 0.5, 0.8333, 0.4859], ["N", 0.5, 0.3333, 0.4859], ["N", 0.6667, 0.6667, 0.4859], ["N", 0.8333, 1.0, 0.4859], ["N", 0.6667, 0.1667, 0.4859], ["N", 0.8333, 0.5, 0.4859], ["N", 0.0, 0.8333, 0.4859], ["N", 1.0, 0.3333, 0.4859], ["Ga", 0.1667, 0.6667, 0.4431], ["Ga", 0.3333, 1.0, 0.4431], ["Ga", 0.1667, 0.1667, 0.4431], ["Ga", 0.3333, 0.5, 0.4431], ["Ga", 0.5, 0.8333, 0.4431], ["Ga", 0.5, 0.3333, 0.4431], ["Ga", 0.6667, 0.6667, 0.4431], ["Ga", 0.8333, 1.0, 0.4431], ["Ga", 0.6667, 0.1667, 0.4431], ["Ga", 0.8333, 0.5, 0.4431], ["Ga", 0.0, 0.8333, 0.4431], ["Ga", 1.0, 0.3333, 0.4431], ["N", 0.0, 0.5, 0.4291], ["N", 0.1667, 0.8333, 0.4291], ["N", 0.0, 0.0, 0.4291], ["N", 0.1667, 0.3333, 0.4291], ["N", 0.3333, 0.6667, 0.4291], ["N", 0.3333, 0.1667, 0.4291], ["N", 0.5, 0.5, 0.4291], ["N", 0.6667, 0.8333, 0.4291], ["N", 0.5, 0.0, 0.4291], ["N", 0.6667, 0.3333, 0.4291], ["N", 0.8333, 0.6667, 0.4291], ["N", 0.8333, 0.1667, 0.4291], ["Ga", 0.0, 0.5, 0.3863], ["Ga", 0.1667, 0.8333, 0.3863], ["Ga", 0.0, 0.0, 0.3863], ["Ga", 0.1667, 0.3333, 0.3863], ["Ga", 0.3333, 0.6667, 0.3863], ["Ga", 0.3333, 0.1667, 0.3863], ["Ga", 0.5, 0.5, 0.3863], ["Ga", 0.6667, 0.8333, 0.3863], ["Ga", 0.5, 0.0, 0.3863], ["Ga", 0.6667, 0.3333, 0.3863], ["Ga", 0.8333, 0.6667, 0.3863], ["Ga", 0.8333, 0.1667, 0.3863], ["N", 0.1667, 0.6667, 0.3723], ["N", 0.3333, 1.0, 0.3723], ["N", 0.1667, 0.1667, 0.3723], ["N", 0.3333, 0.5, 0.3723], ["N", 0.5, 0.8333, 0.3723], ["N", 0.5, 0.3333, 0.3723], ["N", 0.6667, 0.6667, 0.3723], ["N", 0.8333, 1.0, 0.3723], ["N", 0.6667, 0.1667, 0.3723], ["N", 0.8333, 0.5, 0.3723], ["N", 0.0, 0.8333, 0.3723], ["N", 1.0, 0.3333, 0.3723], ["H", 0.3333, 1.0, 0.35], ["H", 0.1667, 0.1667, 0.35], ["H", 0.3333, 0.5, 0.35], ["H", 0.5, 0.8333, 0.35], ["H", 0.6667, 0.6667, 0.35], ["H", 0.6667, 0.1667, 0.35], ["H", 0.8333, 0.5, 0.35], ["H", 0.0, 0.8333, 0.35], ["H", 1.0, 0.3333, 0.35], ["Ga", 0.9961, 0.4921, 0.9977], ["Ga", 0.1634, 0.8278, 0.9993], ["Ga", 0.9986, 0.9956, 0.0003], ["Ga", 0.1627, 0.3307, 0.9997], ["Ga", 0.3269, 0.6593, 0.9993], ["Ga", 0.3316, 0.1626, 0.0006], ["Ga", 0.4959, 0.4962, 0.001], ["Ga", 0.6626, 0.8263, 0.0024], ["Ga", 0.4953, 0.9938, 0.0012], ["Ga", 0.6649, 0.328, 0.0006], ["Ga", 0.832, 0.6637, 0.9996], ["Ga", 0.8276, 0.1598, 0.9989], ["N", 0.16, 0.6597, 0.0137], ["N", 0.3277, 0.9953, 0.0146], ["N", 0.1658, 0.1647, 0.0134], ["N", 0.3296, 0.4953, 0.0146], ["N", 0.4949, 0.826, 0.0137], ["N", 0.4986, 0.3301, 0.0142], ["N", 0.6641, 0.6614, 0.0151], ["N", 0.8297, 0.9955, 0.0142], ["N", 0.6643, 0.1605, 0.0147], ["N", 0.8326, 0.4957, 0.0129], ["N", 0.997, 0.8296, 0.0142], ["N", 0.9939, 0.3255, 0.0136], ["Ga", 0.1654, 0.6656, 0.0561], ["Ga", 0.3321, 0.9991, 0.0568], ["Ga", 0.1668, 0.1668, 0.0564], ["Ga", 0.3328, 0.4997, 0.0567], ["Ga", 0.4988, 0.832, 0.0566], ["Ga", 0.5001, 0.3331, 0.0567], ["Ga", 0.6668, 0.6658, 0.0571], ["Ga", 0.8333, 0.0002, 0.0567], ["Ga", 0.667, 0.1659, 0.0568], ["Ga", 0.8341, 0.4996, 0.056], ["Ga", 0.9998, 0.8328, 0.0565], ["Ga", 0.9991, 0.3325, 0.0562], ["N", 0.0, 0.5, 0.0708], ["N", 0.1667, 0.8333, 0.0708], ["N", 0.0, 0.0, 0.0708], ["N", 0.1667, 0.3333, 0.0708], ["N", 0.3333, 0.6667, 0.0708], ["N", 0.3333, 0.1667, 0.0708], ["N", 0.5, 0.5, 0.0708], ["N", 0.6667, 0.8333, 0.0708], ["N", 0.5, 0.0, 0.0708], ["N", 0.6667, 0.3333, 0.0708], ["N", 0.8333, 0.6667, 0.0708], ["N", 0.8333, 0.1667, 0.0708], ["Ga", 0.0, 0.5, 0.1136], ["Ga", 0.1667, 0.8333, 0.1136], ["Ga", 0.0, 0.0, 0.1136], ["Ga", 0.1667, 0.3333, 0.1136], ["Ga", 0.3333, 0.6667, 0.1136], ["Ga", 0.3333, 0.1667, 0.1136], ["Ga", 0.5, 0.5, 0.1136], ["Ga", 0.6667, 0.8333, 0.1136], ["Ga", 0.5, 0.0, 0.1136], ["Ga", 0.6667, 0.3333, 0.1136], ["Ga", 0.8333, 0.6667, 0.1136], ["Ga", 0.8333, 0.1667, 0.1136], ["N", 0.1667, 0.6667, 0.1276], ["N", 0.3333, 1.0, 0.1276], ["N", 0.1667, 0.1667, 0.1276], ["N", 0.3333, 0.5, 0.1276], ["N", 0.5, 0.8333, 0.1276], ["N", 0.5, 0.3333, 0.1276], ["N", 0.6667, 0.6667, 0.1276], ["N", 0.8333, 1.0, 0.1276], ["N", 0.6667, 0.1667, 0.1276], ["N", 0.8333, 0.5, 0.1276], ["N", 0.0, 0.8333, 0.1276], ["N", 1.0, 0.3333, 0.1276], ["Ga", 0.1667, 0.6667, 0.1704], ["Ga", 0.3333, 1.0, 0.1704], ["Ga", 0.1667, 0.1667, 0.1704], ["Ga", 0.3333, 0.5, 0.1704], ["Ga", 0.5, 0.8333, 0.1704], ["Ga", 0.5, 0.3333, 0.1704], ["Ga", 0.6667, 0.6667, 0.1704], ["Ga", 0.8333, 1.0, 0.1704], ["Ga", 0.6667, 0.1667, 0.1704], ["Ga", 0.8333, 0.5, 0.1704], ["Ga", 0.0, 0.8333, 0.1704], ["Ga", 1.0, 0.3333, 0.1704], ["N", 0.0, 0.5, 0.1844], ["N", 0.1667, 0.8333, 0.1844], ["N", 0.0, 0.0, 0.1844], ["N", 0.1667, 0.3333, 0.1844], ["N", 0.3333, 0.6667, 0.1844], ["N", 0.3333, 0.1667, 0.1844], ["N", 0.5, 0.5, 0.1844], ["N", 0.6667, 0.8333, 0.1844], ["N", 0.5, 0.0, 0.1844], ["N", 0.6667, 0.3333, 0.1844], ["N", 0.8333, 0.6667, 0.1844], ["N", 0.8333, 0.1667, 0.1844], ["Ga", 0.0, 0.5, 0.2271], ["Ga", 0.1667, 0.8333, 0.2271], ["Ga", 0.0, 0.0, 0.2271], ["Ga", 0.1667, 0.3333, 0.2271], ["Ga", 0.3333, 0.6667, 0.2271], ["Ga", 0.3333, 0.1667, 0.2271], ["Ga", 0.5, 0.5, 0.2271], ["Ga", 0.6667, 0.8333, 0.2271], ["Ga", 0.5, 0.0, 0.2271], ["Ga", 0.6667, 0.3333, 0.2271], ["Ga", 0.8333, 0.6667, 0.2271], ["Ga", 0.8333, 0.1667, 0.2271], ["N", 0.1667, 0.6667, 0.2411], ["N", 0.3333, 1.0, 0.2411], ["N", 0.1667, 0.1667, 0.2411], ["N", 0.3333, 0.5, 0.2411], ["N", 0.5, 0.8333, 0.2411], ["N", 0.5, 0.3333, 0.2411], ["N", 0.6667, 0.6667, 0.2411], ["N", 0.8333, 1.0, 0.2411], ["N", 0.6667, 0.1667, 0.2411], ["N", 0.8333, 0.5, 0.2411], ["N", 0.0, 0.8333, 0.2411], ["N", 1.0, 0.3333, 0.2411], ["H", 0.3333, 1.0, 0.2634], ["H", 0.1667, 0.1667, 0.2634], ["H", 0.3333, 0.5, 0.2634], ["H", 0.5, 0.8333, 0.2634], ["H", 0.6667, 0.6667, 0.2634], ["H", 0.6667, 0.1667, 0.2634], ["H", 0.8333, 0.5, 0.2634], ["H", 0.0, 0.8333, 0.2634], ["H", 1.0, 0.3333, 0.2634], ["O", 0.7767, 0.1719, 0.752], ["Sc", 0.4328, 0.7446, 0.7333], ["O", 0.0786, 0.8022, 0.7101], ["O", 0.6414, 0.6466, 0.9084], ["O", 0.4566, 0.4464, 0.8046], ["Ge", 0.5464, 0.4958, 0.8878], ["O", 0.1657, 0.9843, 0.8567], ["Ge", 0.4885, 0.1424, 0.9468], ["O", 0.9976, 0.0735, 0.6498], ["O", 0.4557, 0.3432, 0.9075], ["Ge", 0.158, 0.4842, 0.6816], ["O", 0.6854, 0.82, 0.9605], ["O", 0.3445, 0.8435, 0.707], ["O", 0.407, 0.0513, 0.7452], ["Ge", 0.6317, 0.1771, 0.8313], ["Ge", 0.244, 0.8852, 0.7312], ["Ge", 0.9636, 0.5679, 0.8954], ["O", 0.5552, 0.1729, 0.9116], ["O", 0.138, 0.6317, 0.9154], ["Ge", 0.255, 0.4826, 0.8741], ["O", 0.6149, 0.8741, 0.8628], ["O", 0.2178, 0.7464, 0.7565], ["O", 0.5998, 0.0852, 0.7006], ["Sc", 0.4662, 0.8522, 0.8365], ["O", 0.4966, 0.0634, 0.8546], ["O", 0.3097, 0.6542, 0.6556], ["Ge", 0.0079, 0.9071, 0.7218], ["Sc", 0.2957, 0.1478, 0.7724], ["Ge", 0.6597, 0.6475, 0.9463], ["O", 0.3519, 0.3172, 0.7515], ["Ge", 0.0534, 0.6047, 0.7679], ["O", 0.1732, 0.3522, 0.9595], ["O", 0.0503, 0.293, 0.6963], ["O", 0.012, 0.81, 0.8099], ["Ge", 0.8249, 0.429, 0.7247], ["O", 0.5393, 0.4817, 0.6519], ["O", 0.3216, 0.0347, 0.8013], ["O", 0.2974, 0.2121, 0.651], ["O", 0.8079, 0.04, 0.7036], ["O", 0.0015, 0.4905, 0.6522], ["O", 0.9642, 0.4501, 0.7473], ["O", 0.1785, 0.3703, 0.6525], ["O", 0.8447, 0.819, 0.701], ["O", 0.2919, 0.3154, 0.6967], ["O", 0.5014, 0.5155, 0.9607], ["O", 0.8416, 0.5578, 0.7002], ["Sc", 0.1388, 0.1504, 0.8583], ["Ge", 0.1283, 0.6285, 0.836], ["Ge", 0.7612, 0.9885, 0.8814], ["O", 0.805, 0.1243, 0.9575], ["O", 0.1, 0.5889, 0.6988], ["O", 0.4739, 0.5992, 0.7543], ["Sc", 0.7764, 0.2936, 0.9249], ["O", 0.8567, 0.6486, 0.6527], ["Ge", 0.9038, 0.1972, 0.7233], ["O", 0.2446, 0.4592, 0.9121], ["O", 0.1277, 0.8161, 0.9607], ["O", 0.9181, 0.0935, 0.8598], ["O", 0.1642, 0.9858, 0.7452], ["O", 0.0245, 0.1841, 0.748], ["O", 0.2945, 0.9547, 0.9101], ["O", 0.9701, 0.3886, 0.8958], ["Ge", 0.8812, 0.7539, 0.784], ["Ge", 0.9804, 0.0719, 0.7776], ["O", 0.1141, 0.3389, 0.8553], ["O", 0.266, 0.6283, 0.856], ["Ge", 0.0052, 0.6385, 0.6729], ["O", 0.3536, 0.1778, 0.9591], ["O", 0.137, 0.7907, 0.6545], ["O", 0.979, 0.5717, 0.8559], ["O", 0.0031, 0.745, 0.9018], ["Ge", 0.6919, 0.0284, 0.7758], ["O", 0.5298, 0.7766, 0.695], ["Sc", 0.2836, 0.2923, 0.9315], ["O", 0.653, 0.3325, 0.7381], ["Sc", 0.3803, 0.1193, 0.8842], ["O", 0.7356, 0.8277, 0.6528], ["O", 0.2457, 0.8064, 0.8292], ["O", 0.2925, 0.5337, 0.7133], ["Sc", 0.7067, 0.6337, 0.6808], ["O", 0.9143, 0.8946, 0.7581], ["O", 0.8139, 0.2669, 0.8383], ["Ge", 0.4408, 0.3382, 0.6767], ["O", 0.4216, 0.5145, 0.8659], ["O", 0.0824, 0.5487, 0.8014], ["O", 0.663, 0.2995, 0.6533], ["O", 0.8385, 0.3049, 0.7012], ["O", 0.6356, 0.4796, 0.8574], ["Ge", 0.5094, 0.3708, 0.8317], ["O", 0.806, 0.6503, 0.9599], ["Ge", 0.9202, 0.2627, 0.8673], ["Ge", 0.5338, 0.1717, 0.7214], ["O", 0.4763, 0.7216, 0.8087], ["O", 0.5379, 0.4859, 0.7056], ["O", 0.8196, 0.9329, 0.9107], ["O", 0.9124, 0.6391, 0.7632], ["O", 0.6512, 0.2878, 0.9612], ["O", 0.4819, 0.9588, 0.6517], ["O", 0.5972, 0.0368, 0.8062], ["O", 0.8252, 0.0195, 0.7957], ["Ge", 0.8584, 0.962, 0.677], ["O", 0.7714, 0.147, 0.8927], ["O", 0.3008, 0.6471, 0.96], ["O", 0.359, 0.2412, 0.8485], ["O", 0.471, 0.9914, 0.9619], ["O", 0.1225, 0.1118, 0.799], ["O", 0.5949, 0.2943, 0.8127], ["Ge", 0.8335, 0.9866, 0.9469], ["O", 0.0541, 0.0501, 0.6979], ["O", 0.7939, 0.463, 0.9079], ["O", 0.5791, 0.885, 0.7565], ["O", 0.9904, 0.4509, 0.9574], ["O", 0.1918, 0.1689, 0.8984], ["O", 0.712, 0.683, 0.795], ["Ge", 0.5293, 0.6178, 0.7918], ["Ge", 0.7092, 0.1925, 0.6726], ["Ge", 0.1524, 0.8069, 0.9242], ["O", 0.4498, 0.2006, 0.6925], ["Ge", 0.1627, 0.5074, 0.9422], ["O", 0.7914, 0.127, 0.6511], ["Ge", 0.1402, 0.2095, 0.6749], ["Ge", 0.1852, 0.9278, 0.8232], ["O", 0.9898, 0.0125, 0.9605], ["Ge", 0.3858, 0.4496, 0.7278], ["Ge", 0.4217, 0.8172, 0.6748]]}, "structure_after_r2scan": {"lattice_angstrom": [[9.567, 5.524, 0.0], [-9.567, 5.524, 0.0], [0.0, 0.0, 45.736]], "sites_fractional": [["Ga", 0.0014, 0.5003, 0.6136], ["Ga", 0.1659, 0.8313, 0.6146], ["Ga", 0.0028, 0.0089, 0.6136], ["Ga", 0.1694, 0.3399, 0.613], ["Ga", 0.3319, 0.6658, 0.614], ["Ga", 0.3309, 0.1721, 0.6144], ["Ga", 0.5073, 0.5005, 0.6117], ["Ga", 0.6732, 0.8336, 0.6128], ["Ga", 0.4973, 0.9961, 0.612], ["Ga", 0.6713, 0.3309, 0.6121], ["Ga", 0.8417, 0.6692, 0.6131], ["Ga", 0.8296, 0.1634, 0.6125], ["N", 0.1687, 0.6665, 0.5987], ["N", 0.3311, 0.0029, 0.6008], ["N", 0.1665, 0.172, 0.599], ["N", 0.3393, 0.5032, 0.5998], ["N", 0.5022, 0.8291, 0.5999], ["N", 0.5028, 0.3305, 0.5994], ["N", 0.6734, 0.6681, 0.5991], ["N", 0.8352, 0.0016, 0.5988], ["N", 0.6643, 0.1611, 0.5982], ["N", 0.8363, 0.501, 0.5988], ["N", 0.0039, 0.8418, 0.6], ["N", 0.9977, 0.3313, 0.6], ["Ga", 0.167, 0.6668, 0.5567], ["Ga", 0.3323, 0.0005, 0.5574], ["Ga", 0.1665, 0.1671, 0.5566], ["Ga", 0.3341, 0.5009, 0.5568], ["Ga", 0.5001, 0.8321, 0.5569], ["Ga", 0.5001, 0.3322, 0.5567], ["Ga", 0.6681, 0.6671, 0.5565], ["Ga", 0.8338, 0.0003, 0.5564], ["Ga", 0.6664, 0.1659, 0.5561], ["Ga", 0.8341, 0.5004, 0.5566], ["Ga", 0.0008, 0.8349, 0.5571], ["Ga", 0.9994, 0.3333, 0.5569], ["N", 0.0, 0.5, 0.5427], ["N", 0.1667, 0.8333, 0.5427], ["N", 0.0, 0.0, 0.5427], ["N", 0.1667, 0.3333, 0.5427], ["N", 0.3333, 0.6667, 0.5427], ["N", 0.3333, 0.1667, 0.5427], ["N", 0.5, 0.5, 0.5427], ["N", 0.6667, 0.8333, 0.5427], ["N", 0.5, 0.0, 0.5427], ["N", 0.6667, 0.3333, 0.5427], ["N", 0.8333, 0.6667, 0.5427], ["N", 0.8333, 0.1667, 0.5427], ["Ga", 0.0, 0.5, 0.4999], ["Ga", 0.1667, 0.8333, 0.4999], ["Ga", 0.0, 0.0, 0.4999], ["Ga", 0.1667, 0.3333, 0.4999], ["Ga", 0.3333, 0.6667, 0.4999], ["Ga", 0.3333, 0.1667, 0.4999], ["Ga", 0.5, 0.5, 0.4999], ["Ga", 0.6667, 0.8333, 0.4999], ["Ga", 0.5, 0.0, 0.4999], ["Ga", 0.6667, 0.3333, 0.4999], ["Ga", 0.8333, 0.6667, 0.4999], ["Ga", 0.8333, 0.1667, 0.4999], ["N", 0.1667, 0.6667, 0.4859], ["N", 0.3333, 1.0, 0.4859], ["N", 0.1667, 0.1667, 0.4859], ["N", 0.3333, 0.5, 0.4859], ["N", 0.5, 0.8333, 0.4859], ["N", 0.5, 0.3333, 0.4859], ["N", 0.6667, 0.6667, 0.4859], ["N", 0.8333, 1.0, 0.4859], ["N", 0.6667, 0.1667, 0.4859], ["N", 0.8333, 0.5, 0.4859], ["N", 0.0, 0.8333, 0.4859], ["N", 1.0, 0.3333, 0.4859], ["Ga", 0.1667, 0.6667, 0.4431], ["Ga", 0.3333, 1.0, 0.4431], ["Ga", 0.1667, 0.1667, 0.4431], ["Ga", 0.3333, 0.5, 0.4431], ["Ga", 0.5, 0.8333, 0.4431], ["Ga", 0.5, 0.3333, 0.4431], ["Ga", 0.6667, 0.6667, 0.4431], ["Ga", 0.8333, 1.0, 0.4431], ["Ga", 0.6667, 0.1667, 0.4431], ["Ga", 0.8333, 0.5, 0.4431], ["Ga", 0.0, 0.8333, 0.4431], ["Ga", 1.0, 0.3333, 0.4431], ["N", 0.0, 0.5, 0.4291], ["N", 0.1667, 0.8333, 0.4291], ["N", 0.0, 0.0, 0.4291], ["N", 0.1667, 0.3333, 0.4291], ["N", 0.3333, 0.6667, 0.4291], ["N", 0.3333, 0.1667, 0.4291], ["N", 0.5, 0.5, 0.4291], ["N", 0.6667, 0.8333, 0.4291], ["N", 0.5, 0.0, 0.4291], ["N", 0.6667, 0.3333, 0.4291], ["N", 0.8333, 0.6667, 0.4291], ["N", 0.8333, 0.1667, 0.4291], ["Ga", 0.0, 0.5, 0.3863], ["Ga", 0.1667, 0.8333, 0.3863], ["Ga", 0.0, 0.0, 0.3863], ["Ga", 0.1667, 0.3333, 0.3863], ["Ga", 0.3333, 0.6667, 0.3863], ["Ga", 0.3333, 0.1667, 0.3863], ["Ga", 0.5, 0.5, 0.3863], ["Ga", 0.6667, 0.8333, 0.3863], ["Ga", 0.5, 0.0, 0.3863], ["Ga", 0.6667, 0.3333, 0.3863], ["Ga", 0.8333, 0.6667, 0.3863], ["Ga", 0.8333, 0.1667, 0.3863], ["N", 0.1667, 0.6667, 0.3723], ["N", 0.3333, 1.0, 0.3723], ["N", 0.1667, 0.1667, 0.3723], ["N", 0.3333, 0.5, 0.3723], ["N", 0.5, 0.8333, 0.3723], ["N", 0.5, 0.3333, 0.3723], ["N", 0.6667, 0.6667, 0.3723], ["N", 0.8333, 1.0, 0.3723], ["N", 0.6667, 0.1667, 0.3723], ["N", 0.8333, 0.5, 0.3723], ["N", 0.0, 0.8333, 0.3723], ["N", 1.0, 0.3333, 0.3723], ["H", 0.3333, 1.0, 0.35], ["H", 0.1667, 0.1667, 0.35], ["H", 0.3333, 0.5, 0.35], ["H", 0.5, 0.8333, 0.35], ["H", 0.6667, 0.6667, 0.35], ["H", 0.6667, 0.1667, 0.35], ["H", 0.8333, 0.5, 0.35], ["H", 0.0, 0.8333, 0.35], ["H", 1.0, 0.3333, 0.35], ["Ga", 0.9969, 0.4956, 0.9981], ["Ga", 0.1641, 0.832, 0.0006], ["Ga", 0.9991, 0.9981, 0.0004], ["Ga", 0.1637, 0.3347, 0.9994], ["Ga", 0.3289, 0.6642, 0.0003], ["Ga", 0.3319, 0.1666, 0.9999], ["Ga", 0.4959, 0.4995, 0.001], ["Ga", 0.6638, 0.8306, 0.0029], ["Ga", 0.4964, 0.9985, 0.0006], ["Ga", 0.6624, 0.329, 0.0001], ["Ga", 0.8315, 0.6654, 0.0], ["Ga", 0.8277, 0.1631, 0.9998], ["N", 0.1604, 0.6631, 0.014], ["N", 0.3299, 0.0004, 0.0146], ["N", 0.1661, 0.1679, 0.0131], ["N", 0.3302, 0.4987, 0.0148], ["N", 0.4967, 0.8314, 0.0139], ["N", 0.4982, 0.3336, 0.0141], ["N", 0.6639, 0.6644, 0.0151], ["N", 0.8309, 0.9986, 0.0146], ["N", 0.6643, 0.1638, 0.0148], ["N", 0.8317, 0.4968, 0.0128], ["N", 0.9961, 0.8316, 0.0145], ["N", 0.9953, 0.3293, 0.0135], ["Ga", 0.1652, 0.6659, 0.0564], ["Ga", 0.3327, 0.0003, 0.0568], ["Ga", 0.1671, 0.1674, 0.0562], ["Ga", 0.3329, 0.4998, 0.0568], ["Ga", 0.4991, 0.8331, 0.0568], ["Ga", 0.4999, 0.3334, 0.0566], ["Ga", 0.6665, 0.666, 0.0572], ["Ga", 0.8335, 0.0006, 0.057], ["Ga", 0.6667, 0.1663, 0.0568], ["Ga", 0.8337, 0.4995, 0.056], ["Ga", 0.9994, 0.8331, 0.0567], ["Ga", 0.9994, 0.333, 0.0562], ["N", 0.0, 0.5, 0.0708], ["N", 0.1667, 0.8333, 0.0708], ["N", 0.0, 0.0, 0.0708], ["N", 0.1667, 0.3333, 0.0708], ["N", 0.3333, 0.6667, 0.0708], ["N", 0.3333, 0.1667, 0.0708], ["N", 0.5, 0.5, 0.0708], ["N", 0.6667, 0.8333, 0.0708], ["N", 0.5, 0.0, 0.0708], ["N", 0.6667, 0.3333, 0.0708], ["N", 0.8333, 0.6667, 0.0708], ["N", 0.8333, 0.1667, 0.0708], ["Ga", 0.0, 0.5, 0.1136], ["Ga", 0.1667, 0.8333, 0.1136], ["Ga", 0.0, 0.0, 0.1136], ["Ga", 0.1667, 0.3333, 0.1136], ["Ga", 0.3333, 0.6667, 0.1136], ["Ga", 0.3333, 0.1667, 0.1136], ["Ga", 0.5, 0.5, 0.1136], ["Ga", 0.6667, 0.8333, 0.1136], ["Ga", 0.5, 0.0, 0.1136], ["Ga", 0.6667, 0.3333, 0.1136], ["Ga", 0.8333, 0.6667, 0.1136], ["Ga", 0.8333, 0.1667, 0.1136], ["N", 0.1667, 0.6667, 0.1276], ["N", 0.3333, 1.0, 0.1276], ["N", 0.1667, 0.1667, 0.1276], ["N", 0.3333, 0.5, 0.1276], ["N", 0.5, 0.8333, 0.1276], ["N", 0.5, 0.3333, 0.1276], ["N", 0.6667, 0.6667, 0.1276], ["N", 0.8333, 1.0, 0.1276], ["N", 0.6667, 0.1667, 0.1276], ["N", 0.8333, 0.5, 0.1276], ["N", 0.0, 0.8333, 0.1276], ["N", 1.0, 0.3333, 0.1276], ["Ga", 0.1667, 0.6667, 0.1704], ["Ga", 0.3333, 1.0, 0.1704], ["Ga", 0.1667, 0.1667, 0.1704], ["Ga", 0.3333, 0.5, 0.1704], ["Ga", 0.5, 0.8333, 0.1704], ["Ga", 0.5, 0.3333, 0.1704], ["Ga", 0.6667, 0.6667, 0.1704], ["Ga", 0.8333, 1.0, 0.1704], ["Ga", 0.6667, 0.1667, 0.1704], ["Ga", 0.8333, 0.5, 0.1704], ["Ga", 0.0, 0.8333, 0.1704], ["Ga", 1.0, 0.3333, 0.1704], ["N", 0.0, 0.5, 0.1844], ["N", 0.1667, 0.8333, 0.1844], ["N", 0.0, 0.0, 0.1844], ["N", 0.1667, 0.3333, 0.1844], ["N", 0.3333, 0.6667, 0.1844], ["N", 0.3333, 0.1667, 0.1844], ["N", 0.5, 0.5, 0.1844], ["N", 0.6667, 0.8333, 0.1844], ["N", 0.5, 0.0, 0.1844], ["N", 0.6667, 0.3333, 0.1844], ["N", 0.8333, 0.6667, 0.1844], ["N", 0.8333, 0.1667, 0.1844], ["Ga", 0.0, 0.5, 0.2271], ["Ga", 0.1667, 0.8333, 0.2271], ["Ga", 0.0, 0.0, 0.2271], ["Ga", 0.1667, 0.3333, 0.2271], ["Ga", 0.3333, 0.6667, 0.2271], ["Ga", 0.3333, 0.1667, 0.2271], ["Ga", 0.5, 0.5, 0.2271], ["Ga", 0.6667, 0.8333, 0.2271], ["Ga", 0.5, 0.0, 0.2271], ["Ga", 0.6667, 0.3333, 0.2271], ["Ga", 0.8333, 0.6667, 0.2271], ["Ga", 0.8333, 0.1667, 0.2271], ["N", 0.1667, 0.6667, 0.2411], ["N", 0.3333, 1.0, 0.2411], ["N", 0.1667, 0.1667, 0.2411], ["N", 0.3333, 0.5, 0.2411], ["N", 0.5, 0.8333, 0.2411], ["N", 0.5, 0.3333, 0.2411], ["N", 0.6667, 0.6667, 0.2411], ["N", 0.8333, 1.0, 0.2411], ["N", 0.6667, 0.1667, 0.2411], ["N", 0.8333, 0.5, 0.2411], ["N", 0.0, 0.8333, 0.2411], ["N", 1.0, 0.3333, 0.2411], ["H", 0.3333, 1.0, 0.2634], ["H", 0.1667, 0.1667, 0.2634], ["H", 0.3333, 0.5, 0.2634], ["H", 0.5, 0.8333, 0.2634], ["H", 0.6667, 0.6667, 0.2634], ["H", 0.6667, 0.1667, 0.2634], ["H", 0.8333, 0.5, 0.2634], ["H", 0.0, 0.8333, 0.2634], ["H", 1.0, 0.3333, 0.2634], ["O", 0.791, 0.2022, 0.7528], ["Sc", 0.4386, 0.7703, 0.7335], ["O", 0.0813, 0.8265, 0.7052], ["O", 0.6499, 0.6725, 0.9092], ["O", 0.4678, 0.4906, 0.805], ["Ge", 0.5497, 0.5307, 0.8864], ["O", 0.1922, 0.0238, 0.8553], ["Ge", 0.4692, 0.1306, 0.9437], ["O", 0.0041, 0.0734, 0.6543], ["O", 0.4707, 0.3761, 0.906], ["Ge", 0.164, 0.5034, 0.6815], ["O", 0.6873, 0.8271, 0.9609], ["O", 0.3505, 0.8637, 0.7054], ["O", 0.3859, 0.0807, 0.7374], ["Ge", 0.6469, 0.219, 0.8306], ["Ge", 0.2389, 0.8952, 0.7283], ["Ge", 0.9833, 0.6047, 0.8947], ["O", 0.5608, 0.1967, 0.9108], ["O", 0.1528, 0.6649, 0.9174], ["Ge", 0.2545, 0.5173, 0.8746], ["O", 0.6296, 0.9246, 0.8631], ["O", 0.2252, 0.7625, 0.7539], ["O", 0.608, 0.1015, 0.7019], ["Sc", 0.4825, 0.8944, 0.8359], ["O", 0.5103, 0.1077, 0.8537], ["O", 0.3229, 0.667, 0.6558], ["Ge", 0.0115, 0.9326, 0.7204], ["Sc", 0.2778, 0.163, 0.7668], ["Ge", 0.6604, 0.6558, 0.9466], ["O", 0.3728, 0.3509, 0.7521], ["Ge", 0.0601, 0.6306, 0.7676], ["O", 0.1798, 0.3669, 0.9595], ["O", 0.0652, 0.3188, 0.6981], ["O", 0.028, 0.849, 0.8095], ["Ge", 0.8277, 0.448, 0.725], ["O", 0.555, 0.505, 0.6509], ["O", 0.3353, 0.0855, 0.7979], ["O", 0.3083, 0.2298, 0.6519], ["O", 0.8357, 0.0662, 0.7072], ["O", 0.0225, 0.5121, 0.6535], ["O", 0.9661, 0.4728, 0.7481], ["O", 0.1803, 0.3771, 0.6533], ["O", 0.8569, 0.8539, 0.698], ["O", 0.3114, 0.3447, 0.6969], ["O", 0.4998, 0.5218, 0.9603], ["O", 0.8482, 0.5785, 0.7008], ["Sc", 0.1548, 0.1857, 0.8576], ["Ge", 0.1403, 0.6733, 0.8353], ["Ge", 0.7777, 0.0312, 0.8819], ["O", 0.8048, 0.1308, 0.9589], ["O", 0.1106, 0.611, 0.6999], ["O", 0.4939, 0.6366, 0.754], ["Sc", 0.7694, 0.3181, 0.9266], ["O", 0.8735, 0.6712, 0.6529], ["Ge", 0.921, 0.2297, 0.7252], ["O", 0.2524, 0.4841, 0.9124], ["O", 0.1381, 0.845, 0.9623], ["O", 0.9341, 0.1292, 0.8602], ["O", 0.142, 0.9603, 0.7493], ["O", 0.0391, 0.2222, 0.7511], ["O", 0.3148, 0.9971, 0.915], ["O", 0.0148, 0.4467, 0.8896], ["Ge", 0.899, 0.7917, 0.7831], ["Ge", 0.9783, 0.0978, 0.7787], ["O", 0.1328, 0.3701, 0.8533], ["O", 0.2712, 0.6665, 0.8563], ["Ge", 0.022, 0.6671, 0.6742], ["O", 0.3536, 0.1899, 0.9585], ["O", 0.1584, 0.8064, 0.6535], ["O", 0.9941, 0.6308, 0.8552], ["O", 0.0223, 0.7816, 0.9032], ["Ge", 0.6947, 0.0587, 0.7757], ["O", 0.5458, 0.8086, 0.6954], ["Sc", 0.3016, 0.3217, 0.9321], ["O", 0.6564, 0.3484, 0.7387], ["Sc", 0.3928, 0.1618, 0.8831], ["O", 0.7268, 0.8357, 0.6521], ["O", 0.2649, 0.8485, 0.8261], ["O", 0.3054, 0.5597, 0.7135], ["Sc", 0.7222, 0.6595, 0.6809], ["O", 0.9118, 0.9256, 0.7569], ["O", 0.8285, 0.3008, 0.8375], ["Ge", 0.4538, 0.3684, 0.6759], ["O", 0.4262, 0.5583, 0.8672], ["O", 0.0917, 0.5832, 0.8016], ["O", 0.7159, 0.3217, 0.6501], ["O", 0.8481, 0.3254, 0.7016], ["O", 0.6442, 0.5231, 0.8564], ["Ge", 0.5238, 0.4109, 0.8301], ["O", 0.8021, 0.6505, 0.9604], ["Ge", 0.9406, 0.302, 0.8657], ["Ge", 0.5389, 0.1955, 0.7194], ["O", 0.5018, 0.7695, 0.8081], ["O", 0.5539, 0.519, 0.7052], ["O", 0.8222, 0.9594, 0.9104], ["O", 0.9259, 0.6735, 0.7625], ["O", 0.6395, 0.2863, 0.961], ["O", 0.4958, 0.9778, 0.6515], ["O", 0.6052, 0.0766, 0.8058], ["O", 0.8215, 0.0409, 0.7963], ["Ge", 0.8337, 0.9844, 0.6745], ["O", 0.8014, 0.1962, 0.8937], ["O", 0.3087, 0.6617, 0.9612], ["O", 0.3761, 0.2844, 0.8481], ["O", 0.4729, 0.9943, 0.9613], ["O", 0.123, 0.1351, 0.7989], ["O", 0.6189, 0.3422, 0.8125], ["Ge", 0.834, 0.996, 0.9474], ["O", 0.1165, 0.0997, 0.706], ["O", 0.8154, 0.4915, 0.9074], ["O", 0.5708, 0.925, 0.7559], ["O", 0.9965, 0.4657, 0.9572], ["O", 0.2126, 0.1987, 0.8976], ["O", 0.7302, 0.7165, 0.7955], ["Ge", 0.5499, 0.6603, 0.7918], ["Ge", 0.7203, 0.2056, 0.6741], ["Ge", 0.1678, 0.8385, 0.9261], ["O", 0.508, 0.253, 0.6862], ["Ge", 0.1704, 0.5277, 0.9424], ["O", 0.7939, 0.1191, 0.6539], ["Ge", 0.1509, 0.225, 0.6778], ["Ge", 0.2047, 0.9713, 0.8207], ["O", 0.9877, 0.0145, 0.9607], ["Ge", 0.4046, 0.4824, 0.7282], ["Ge", 0.4298, 0.834, 0.6743]]}, "definitions": "The barrier for holes is the channel's valence edge less the insulator's, and that for electrons is the insulator's conduction edge less the channel's. By our own rule, the glass's valence edge passes over one filled level for every 20 anions, which in oxides usually puts it 0.2 to 0.7 eV under the highest, and with nitrogen can put it further. Its conduction edge passes over up to as many empty levels that are spread over fewer than ten atoms.", "run_times": ["r²SCAN and HSE06 on the channel's crystal (4 atoms): 11 s on 16 vCPUs (Intel Xeon).", "melt, quench and vibrations of the glass with PET-MAD, 6 runs (116 atoms): 2,376 to 3,223 s each on 4 vCPUs (AMD EPYC).", "r²SCAN relaxation of the glass in the DFT code, 6 runs (116 atoms): 226 to 711 s each on 16 vCPUs (AMD EPYC, Intel Xeon).", "levels of the glass in the DFT code, once with HSE06 and twice with dielectric-dependent PBE0, 6 runs (116 atoms): 438 to 780 s each on 16 vCPUs (AMD EPYC).", "melt and quench of the insulator on the channel with PET-MAD, 10 runs (293 atoms): 1,274 to 1,779 s each on 16 vCPUs (AMD EPYC).", "r²SCAN relaxation of the stack in the DFT code, 10 runs (383 atoms): 318 to 1,146 s each on 16 vCPUs (AMD EPYC)."]}